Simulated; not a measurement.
{"formula": "CaGa2Cl8", "space_group": "C2/m", "property": "spin–orbit splittings at the band edges", "method": {"name": "r²SCAN with spin–orbit coupling", "program": "dft", "known_error": "In our tests on 11 semiconductors with no atom heavier than tellurium, r²SCAN's split-off energies were typically 5% under the measured ones (in Carrier and Wei, arXiv:cond-mat/0403409), while its gaps are usually too narrow, and its spin splittings have had only one test against measurement (Sakano et al., arXiv:1205.3005)."}, "notes": ["The bands, and so the gap, were made self-consistent with spin–orbit coupling, with no atom moved.", "The crystal has an inversion, which with time reversal keeps every level twofold, so no band's spins are split.", "The remaining notes are on the crystal's structure and ground state.", "The gap of a halide in r²SCAN+rVV10 is typically 25 to 35% too narrow, by our tests."], "caution": "The crystal's structure or ground state is in some doubt; see the notes after the results.", "structure": {"cell": {"a": 12.706, "b": 7.704, "c": 6.299, "beta": 98.7}, "sites": [["Ca", "2a", 0, 0, 0], ["Ga", "4i", 0.1939, 0, 0.6504], ["Cl", "4i", 0.1796, 0, 0.2967], ["Cl", "4i", 0.3601, 0, 0.7723], ["Cl", "8j", 0.1039, 0.2212, 0.7554]], "relaxed_in": "r²SCAN+rVV10", "starting_structure": "a calculated one from the Open Quantum Materials Database"}, "values": {"r²SCAN_gap_without_the_coupling_eV": 4.75, "r²SCAN_gap_with_the_coupling_eV": 4.73, "valence_top_at": "Γ", "conduction_bottom_at": "Γ", "valence_spin_splitting_meV": 0, "valence_spin_splitting_coefficient_α_eV_Å": 0, "conduction_spin_splitting_meV": 0, "conduction_spin_splitting_coefficient_α_eV_Å": 0}, "ground_state": {"method": "r²SCAN+rVV10", "program": "dft", "energy_above_hull_meV_per_atom": 20, "magnetic_order": "none"}, "notes_on_the_results": {"notes": ["Without the coupling, neither edge is a threefold level that lies clear of the other bands, so no split-off energy is given.", "The remaining notes are on the crystal's structure and ground state.", "The crystal lies 20 meV per atom above another structure of this formula, one built by analogy with a form of EuAl₂Cl₈, in space group P2/c."]}, "run_times": {"this_property": ["r²SCAN single point, 2 runs (11 atoms): 8 s (30 k-points) and 16 s (126 k-points) on 4 vCPUs (Intel Xeon).", "r²SCAN single point with band energies (11 atoms, 30 k-points, bands at 77 k-points): 13 s on 16 vCPUs (Intel Xeon).", "r²SCAN single point with band energies, 2 runs (11 atoms, 30 k-points): 10 s (bands at 15 k-points) and 15 s (bands at 30 k-points) on 4 vCPUs (Intel Xeon).", "r²SCAN+SOC single point with band energies (11 atoms, 30 k-points, with a search for the band edges over many further k-points): 29 s on 16 vCPUs (Intel Xeon).", "Together these used 14 vCPU-minutes."]}}